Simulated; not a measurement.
{"step": "Ge• + HCl → Ge–Cl + H", "site": "a dangling bond on Ge, backed by three Ge", "place": "1.5 Å into the Ge from interface 2, Ge(001) under GeO₂", "stack": "GeO₂ on Ge(001)", "series": ["a molecule that passivates one dangling bond and frees an H atom (at H101, a dangling bond on Ge, backed by three Ge) in a stack of GeO₂ on Ge(001), by the molecule", "the step X• + HCl → X–Cl + H (X is the site's own atom), at the dangling bonds in a stack of GeO₂ on Ge(001)"], "model": "The clean cell has 193 atoms and is 11.4 × 11.4 Å in the plane. It repeats 18 Å of Ge and 11 Å of amorphous GeO₂, with no vacuum. In the plane the Ge has r²SCAN's lattice constant (a = 5.677 Å). The film is one small, fully bonded network of about 3.6 g/cm³, which stands in for the glass. The channel's atoms with one, two and three bonds to O number 4, 4 and 0 at interface 1, and 1, 4 and 3 at interface 2. The cell is one of 48 networks that were annealed by switching bonds under a model of springs, with six H atoms on chosen sorts of site. The learned potential PET-MAD relaxed the lowest, and r²SCAN chose among eight for a low energy, a clean gap, a small field in the channel and a usual density. The cell was aged until 47 anneals and pushes with PET-MAD proposed nothing that r²SCAN put 0.01 eV lower. r²SCAN then relaxed its atoms and its period. A real interface has many local structures, and this is only one.", "method": "Plane-wave PAW DFT in our DFT code, with waves that fade out about a cutoff of 510 eV and end at 561, the one k-point (¼, ¼, ¼) and 0.01 eV of Gaussian smearing. A model of springs sketched routes for this step, with its possible partners and the sides from which they meet. A learned potential followed those, and proposed 4 routes. The meta-GGA r²SCAN took a single point at each one's top, and relaxed the ends of the lowest 3, with all atoms free in a fixed lattice. It ran a climbing-image nudged elastic band of five inner images on 2 of them, and the one with about the lowest top is given, with a preference for the named bonds and for low ends. The values in the screened hybrid HSE06, the double range-separated hybrid HISS, the long-range corrected hybrid LC-ωPBE, r²SCAN+rVV10 and the GGA RPBE are single points on r²SCAN's structures. The periodic images of each stage's fitted dipole are removed by this study's own model of layered dielectrics. Every functional's start, top and end were solved with a search for lower electronic states. This is one step at one site of one model, and another mechanism can be lower. The energies have no vibrations, tunnelling or temperature.", "known_errors": "Against 10 measured activation energies of H₂'s reaction with dangling bonds and of the H's loss, with zero-point terms, HSE06 was 0.35 eV off on average (16% of their size). That missed our marks, but beat predicting no change between like cases. The others' mean misses were: HISS 0.36 eV (17%), r²SCAN 0.39 eV (18%). At the Si and Ge of a channel, its barriers counted from H₂ in the gas were on average 0.33 eV too low (21%), and its energies to free an H atom 0.48 eV too high (18%). Some of the measured barriers count from H₂ dissolved in the oxide, which could move that first error by 0.1 eV (6%) either way. Those are all in Si, SiGe, SiC or SiO₂, and no other material's, passivant's or step's energy was checked. In 162 cases drawn at random, a wider search from another seed found a top over 0.1 eV lower in r²SCAN for 11, by up to 1.05 eV (65% of its barrier). In 124 cases, VASP's r²SCAN barrier on the same structures differed by 0.01 eV on average (0.9%). A site alone was relaxed once from the clean stack's structure, with no search for lower forms. ", "notes": ["In r²SCAN the H that is given off ends bonded to Ge12, and not as a free atom.", "In r²SCAN the program warned that an end may lie above its minimum, which would make the barrier from it too low.", "In r²SCAN the path from the end has to climb at least 0.84 eV out of a well past the top, which is more than its barrier. So no rate is given that way.", "In r²SCAN the path passes a well of at least 0.84 eV, so it is more than one step, and only one of its tops was climbed.", "In r²SCAN the path dips at least 0.84 eV under its start on that side of the top, so the barrier from that dip is higher.", "The hybrids' values are single points on r²SCAN's path.", "In r²SCAN another route's start, with the reactants placed otherwise, lies 1.31 eV under this one's, so the barrier from there is that much higher.", "In HSE06, HISS, LC-ωPBE, r²SCAN, r²SCAN+rVV10 and RPBE the top has a hole in the stack's own bands, or on atoms further from the site. Its energy then may depend on this thin cell, so no barrier or reaction energy uses it."], "conventions": "The reaction energy is the end's less the start's. Each is this route's own local minimum, with the reactants or the products side by side, and their lowest form can lie well under it. Atoms keep their numbers in the clean stack, but for added ones and the site's own H, which follow those, and z runs across the layers. Each near atom is given in one periodic image, so a bond may cross the cell's edge. An IAO charge is an atom's charge in our DFT code's intrinsic atomic orbitals.", "bonds_in_r²SCAN": {"broken": ["Ge12–Ge20", "Cl194–H195"], "formed": ["Ge6–Cl194", "Ge12–H195"]}, "reaction_energy_eV": {"HSE06": 0.01, "HISS": 0.09, "LC-ωPBE": 0.08, "r²SCAN": 0.01, "r²SCAN+rVV10": 0.01, "RPBE": -0.11}, "eV over the neutral dangling bond alone and HCl in the gas": {"start": {"HSE06": 1.41, "HISS": 1.32, "LC-ωPBE": 1.28, "r²SCAN": 1.1, "r²SCAN+rVV10": 0.78, "RPBE": 2.07}, "end": {"HSE06": 1.42, "HISS": 1.4, "LC-ωPBE": 1.36, "r²SCAN": 1.1, "r²SCAN+rVV10": 0.79, "RPBE": 1.96}}, "eV over the neutral passivated site alone and a free H atom": {"start": {"HSE06": -0.5, "HISS": -0.48, "LC-ωPBE": -0.39, "r²SCAN": -0.71, "r²SCAN+rVV10": -0.78, "RPBE": -0.43}, "end": {"HSE06": -0.49, "HISS": -0.39, "LC-ωPBE": -0.32, "r²SCAN": -0.7, "r²SCAN+rVV10": -0.77, "RPBE": -0.54}}, "reaction_energy_between_the_separated_parts_eV": {"HSE06": 1.91, "HISS": 1.8, "LC-ωPBE": 1.68, "r²SCAN": 1.8, "r²SCAN+rVV10": 1.56, "RPBE": 2.5}, "agreement_of_the_functionals": {"all_give_the_reaction_energy_one_sign": false}, "paths": {"r²SCAN": {"distance_along_it_angstrom": [0.0, 1.17, 2.46, 4.15, 4.55, 6.18, 7.41], "uncorrected_energy_eV": [0.0, -0.25, -0.84, -0.78, -0.76, 0.34, 0.01], "lengths_angstrom": {"Ge6–Cl194": [3.3, 3.15, 3.02, 3.09, 3.03, 2.32, 2.23], "Ge12–Ge20": [2.46, 2.45, 2.46, 2.46, 2.46, 2.74, 3.06], "Ge12–H195": [4.71, 4.24, 3.42, 3.33, 3.23, 1.77, 1.58], "Cl194–H195": [1.33, 1.92, 2.79, 2.69, 2.68, 2.79, 2.84]}}}, "hydrogen's_vibrations_in_r²SCAN": {"moving_atoms_with_all_others_held": ["H195"], "harmonic_modes_per_cm": {"start": [384, 514, 2210], "top": [384, 720, 923], "end": [583, 668, 1831]}, "note": "The top's unstable mode needs atoms that are held here, so it isn't among these, and the top's zero-point term keeps a mode too many.", "zero_point_energy_to_add_eV": {"barrier": {"H": -0.067, "D": -0.047}, "reverse_barrier": {"H": -0.065, "D": -0.046}, "reaction_energy": {"H": -0.002, "D": -0.001}}}, "electrons_in_HSE06": {"gap of Ge, eV": 0.67, "start": {"iao_charges": {"Cl194": -0.1, "H195": 0.17, "Ge6": -0.11}, "hirshfeld_spins": {"Ge6": 0.5, "Cl194": 0.08}, "localised orbitals over the valence edge of Ge": [{"eV": 0.42, "spin": "down", "filling": 0.0, "largest_shares": {"Ge6": 0.33, "H195": 0.12, "Cl194": 0.05}}]}, "top": {"iao_charges": {"Cl194": -0.28, "H195": -0.1, "Ge6": 0.15}, "hirshfeld_spins": {"Ge20": 0.1, "Ge3": 0.08, "H195": 0.06, "Ge9": 0.06}}, "end": {"iao_charges": {"Cl194": -0.26, "H195": -0.05, "Ge6": 0.15}, "hirshfeld_spins": {"Ge20": 0.35, "H195": 0.06}, "localised orbitals over the valence edge of Ge": [{"eV": 0.2, "spin": "down", "filling": 0.0, "largest_shares": {"Ge20": 0.27, "H195": 0.06, "Ge28": 0.04}}]}}, "ends_in_r²SCAN": {"start": [{"atom": "Cl194", "bonds_angstrom": {"H195": 1.327}}, {"atom": "H195", "bonds_angstrom": {"Cl194": 1.327}}, {"atom": "Ge6", "bonds_angstrom": {"Ge9": 2.414, "Ge16": 2.415, "Ge100": 2.43}, "bond_angles_degrees": [108.9, 114.1, 122.4]}], "end": [{"atom": "Cl194", "bonds_angstrom": {"Ge6": 2.228}}, {"atom": "H195", "bonds_angstrom": {"Ge12": 1.576}}, {"atom": "Ge6", "bonds_angstrom": {"Cl194": 2.228, "Ge16": 2.407, "Ge100": 2.413, "Ge9": 2.462}, "bond_angles_degrees": [87.2, 88.5, 115.1, 115.2, 120.5, 122.1]}]}, "near_atoms_in_r²SCAN_angstrom": {"start": {"H195": [-2.05, 1.0, -1.37], "Ge12": [1.94, 0.65, 1.1], "Ge6": [-2.21, -0.75, -0.12], "Ge9": [-0.76, -2.25, 1.09], "Ge17": [0.57, -0.78, 2.54], "Cl194": [-2.75, 1.74, -2.22], "Ge3": [1.07, 2.42, -0.45], "Ge2": [3.28, -0.91, -0.15], "O161": [2.19, -2.14, -0.87], "O168": [-0.37, 0.44, -3.21], "Ge1": [1.01, -3.33, -0.26], "Ge11": [-0.78, 3.37, 0.95], "Ge128": [0.48, 1.99, -2.96], "Ge16": [-3.58, 0.65, 1.3], "Ge100": [-3.54, -1.47, -2.02], "O149": [-2.49, -1.5, -3.44], "Ge20": [3.38, 1.93, 2.63], "Ge116": [-1.56, -0.28, -4.3], "O178": [-0.6, 3.2, -3.66], "Ge8": [-2.54, 4.53, -0.35], "Ge7": [-4.94, 2.18, -0.03], "O174": [-4.07, 3.65, -0.63], "O160": [-4.11, -3.13, -1.79], "O176": [-5.0, -0.57, -2.41], "O153": [-2.73, 0.66, -5.22], "Ge111": [5.44, 0.81, -1.81], "O143": [-1.83, 5.14, -1.86], "O191": [-4.07, 3.03, -4.37]}, "top, those over 0.1 Å from the start": {"H195": [0.0, 0.0, 0.0], "Ge12": [1.52, 0.51, 0.73], "Ge6": [-2.05, -0.6, -0.15], "Cl194": [-2.02, 1.39, -1.33], "Ge3": [1.08, 2.61, -0.56], "Ge2": [3.2, -0.95, -0.27], "O161": [2.25, -2.3, -0.96], "O168": [-0.18, 0.42, -3.38], "Ge128": [0.38, 2.06, -2.99], "Ge100": [-3.41, -1.39, -2.01], "O149": [-2.33, -1.54, -3.39], "Ge20": [3.23, 1.77, 2.47], "O178": [-0.95, 3.06, -3.62], "Ge8": [-2.62, 4.52, -0.41], "O174": [-4.02, 3.48, -0.79], "O160": [-4.13, -3.0, -1.73], "O176": [-4.73, -0.36, -2.57], "O153": [-2.71, 0.66, -5.11], "O143": [-2.02, 5.18, -1.95], "O191": [-3.99, 3.06, -4.23]}, "end, those over 0.1 Å from the start": {"H195": [0.61, -0.31, -0.42], "Ge12": [1.59, 0.43, 0.58], "Ge6": [-2.39, -0.78, -0.04], "Cl194": [-1.77, 1.09, -1.07], "Ge3": [1.11, 2.59, -0.51], "Ge2": [3.33, -1.01, -0.26], "O161": [2.37, -2.36, -0.94], "O168": [-0.15, 0.45, -3.43], "Ge128": [0.4, 2.07, -2.96], "Ge16": [-3.68, 0.61, 1.44], "O149": [-2.29, -1.54, -3.31], "O178": [-0.99, 3.05, -3.47], "O174": [-3.9, 3.35, -0.86], "O160": [-4.29, -3.03, -1.86], "O176": [-4.69, -0.28, -2.68], "O153": [-2.72, 0.63, -5.08], "Ge111": [5.52, 0.79, -1.87], "O143": [-2.01, 5.23, -1.9], "O191": [-4.01, 3.03, -4.22]}}, "other_routes_in_r²SCAN": ["Its top lies 0.28 eV under the given one's, and in it Ge8–Cl194 also forms and Ge6–Cl194 doesn't change as named."], "run_times": ["r²SCAN relaxation in our DFT code (193 atoms): 119 s on 16 vCPUs (AMD EPYC).", "r²SCAN single point with a search for lower states in our DFT code, 6 runs (192 to 194 atoms): 159 to 251 s each on 16 vCPUs (AMD EPYC, Intel Xeon).", "sketches of the reaction's routes from a model of springs: 4 s on 2 vCPUs (AMD EPYC).", "searches for saddles and their ends with a learned potential, and not DFT (194 atoms): 69 s on one shared H100.", "r²SCAN single point in our DFT code, 4 runs (194 atoms): 102 to 257 s each on 16 vCPUs (AMD EPYC, AMD EPYC 9755, Intel Xeon).", "r²SCAN relaxation of a reaction's end in our DFT code, 10 runs (192 to 194 atoms): 136 to 632 s each on 16 vCPUs (AMD EPYC, AMD EPYC 9755, Intel Xeon).", "r²SCAN elastic band in our DFT code, 2 runs (194 atoms): 1,786 to 3,201 s each on 32 vCPUs (AMD EPYC).", "HSE06 single point with a search for lower states in our DFT code, 6 runs (192 to 194 atoms): 875 to 2,045 s each on 32 vCPUs (AMD EPYC, Intel Xeon).", "HISS single point with a search for lower states in our DFT code, 6 runs (192 to 194 atoms): 962 to 2,400 s each on 32 vCPUs (AMD EPYC, AMD EPYC 9755, Intel Xeon).", "RPBE single point with a search for lower states in our DFT code, 6 runs (192 to 194 atoms): 150 to 342 s each on 16 vCPUs (AMD EPYC, Intel Xeon).", "r²SCAN+rVV10 single point with a search for lower states in our DFT code, 6 runs (192 to 194 atoms): 204 to 479 s each on 16 vCPUs (AMD EPYC, Intel Xeon).", "LC-ωPBE single point with a search for lower states in our DFT code, 6 runs (192 to 194 atoms): 1,827 to 4,108 s each on 32 vCPUs (AMD EPYC, Intel Xeon).", "r²SCAN displacements of hydrogen in our DFT code, 3 runs (194 atoms): 517 to 959 s each on 16 vCPUs (Intel Xeon)."]}